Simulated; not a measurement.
{"formula": "Sr2RhPtN", "space_group": "P4/mmm", "property": "Bader charges", "method": {"name": "r²SCAN, with Bader's analysis of the density", "program": "our DFT code", "known_error": "In our tests on over 100 crystals, our DFT code's and VASP's mean charges of an element differed by 0.01 e in the median, and by about 0.3 e at most, in perchlorates, where our DFT code's match a calculation with all the electrons."}, "notes": ["A Bader charge is not an oxidation state: in a salt it's usually smaller, and in an alloy it also counts how the atoms share the space.", "Our own script averages the atoms' charges, and gives any maximum of the density on a bond between two like atoms of a non-metal or metalloid to those atoms.", "Electrons between the atoms, as in an electride, count as an atom's unless the density has a maximum there.", "The values leave out spin–orbit coupling."], "caution": "The crystal's structure or ground state is in some doubt; see the notes after the results.", "values": {"mean_charges_e": {"Sr": 1.41, "Rh": -0.1, "Pt": -1.43, "N": -1.3}, "mean_basin_volumes_Å3": {"Sr": 17.9, "Rh": 23.2, "Pt": 34.9, "N": 12.6}}, "structure": {"cell": {"a": 5.341, "c": 3.735}, "sites": [["Sr", "2e", 0, 0.5, 0.5], ["Rh", "1a", 0, 0, 0], ["Pt", "1c", 0.5, 0.5, 0], ["N", "1b", 0, 0, 0.5]], "relaxed_in": "r²SCAN", "starting_structure": "a calculated one from the Alexandria database"}, "ground_state": {"method": "r²SCAN", "program": "our DFT code", "energy_above_hull_meV_per_atom": 71, "magnetic_order": "antiferromagnetic", "kind_of_order_is_decided_in_this_method": false}, "notes_on_the_results": {"notes": ["The remaining notes are on the crystal's structure and ground state.", "The magnetic order is undecided, since the lowest states are too close to rank with confidence. Only some starts reach its moments, and DFT often gives such a metal moments that the real one lacks, so this one's may not be real."]}, "run_times": {"this_property": ["Our DFT code, r²SCAN single point with Bader charges (10 atoms, 400 k-points, spin-polarised): 54 s on 4 vCPUs (AMD EPYC)."]}}